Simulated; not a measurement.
{"formula": "Cs3CaHg2F9", "space_group": "P-3m1", "property": "orbital make-up of the electronic states", "method": {"name": "r²SCAN, with Löwdin's projections of the states", "program": "our DFT code", "known_error": "In our tests on 61 crystals, our DFT code and VASP agreed within 0.05 eV on a centre and 1 point on a share nine times in ten, but another choice of orbitals often changes a share by 10 to 60% of itself, and typically moves a centre by 0.1 eV, or by 0.3 for an early metal's d and 0.7 for a metal's p."}, "notes": ["Our DFT code projects the states on free atoms' orbitals, made orthogonal by Löwdin's method, and our own script averages over energy, so counts and shares are approximate.", "A shell's centre is the mean energy of the middle 80% of its filled states, over all its element's atoms, and its marks are the means around their 10% and 90% points. Its count includes its share of the bonds, so a formally empty shell has one too.", "What a shell has below the lowest energy that is counted, as in the 2s bands of N, O and F, is left out, so its count can be short.", "Energies are from the valence-band top, and states are counted down to −12 eV, or −17 for Cs 5p and Hg 5d. A shell may have gaps between its marks, so its centre is a mean and needn't be a level. Weight in a distant band can pull a mark far out, and the centre too.", "The shares of the highest filled and the lowest empty state are means over any states that are degenerate with them. Those within 0.3 eV can differ, since a flatter band nearby can outweigh that state.", "The empty d shell of Ca is projected on for the shares, and not for the counts.", "The empty d shell of Cs isn't projected on, so the other atoms' shares take in part of that weight.", "The d shell of Ca is wide enough to take in part of the neighbours' states, so its weight in the filled states can be too high.", "These states are calculated without spin–orbit coupling, which would split Cs 5p and Hg 5d.", "The remaining notes are on the crystal's structure and ground state.", "The gap of a halide in r²SCAN is typically 25 to 35% too narrow, by our tests.", "With spin–orbit coupling a gap in r²SCAN is usually too narrow, so it needn't be nearer the real one than the gap without."], "caution": "Some of these results are doubtful; see the notes after them.", "values": {"filled_shells": {"Cs 5p": {"electrons_per_atom": 6.0, "centre_eV": -5.73, "lower_mark_eV": -6.0, "upper_mark_eV": -4.6}, "Hg 5d": {"electrons_per_atom": 9.9, "centre_eV": -3.93, "lower_mark_eV": -5.3, "upper_mark_eV": -1.1}, "F 2p": {"electrons_per_atom": 5.8, "centre_eV": -2.13, "lower_mark_eV": -4.3, "upper_mark_eV": -1.3}}, "shares_within_0.3_eV_of_the_valence_band_top_percent": {"F 2p": 63, "Hg 5d": 35, "Ca 3d": 1, "the rest": 2}, "shares_within_0.3_eV_of_the_conduction_band_bottom_percent": {"F 2p": 14, "the rest": 86}, "shares_of_the_highest_filled_state_percent": {"F 2p": 65, "Hg 5d": 34, "the rest": 1}, "shares_of_the_lowest_empty_state_percent": {"F 2p": 11, "the rest": 89}}, "structure": {"cell": {"a": 6.449, "c": 7.905}, "sites": [["Cs", "1a", 0, 0, 0], ["Cs", "2d", "1/3", "2/3", 0.3274], ["Ca", "1b", 0, 0, 0.5], ["Hg", "2d", "1/3", "2/3", 0.8278], ["F", "3e", 0.5, 0, 0], ["F", "6i", 0.1638, 0.8362, 0.6632]], "relaxed_in": "r²SCAN", "starting_structure": "a calculated one from the Alexandria database"}, "ground_state": {"method": "r²SCAN", "program": "our DFT code", "energy_above_hull_meV_per_atom": 0, "magnetic_order": "none"}, "notes_on_the_results": {"notes": ["The highest energy at which Cs 5p holds most of the states is −5.44 eV, with no empty range between that and the next filled states.", "The rest of the states lies in shells that aren't named, such as most elements' outer s, or in no orbital, as between the atoms. At the conduction-band bottom it is so large that the named shells are a poor description. Most metals' empty p shells aren't projected on, so their neighbours' counts and shares take in part of that weight."]}, "run_times": {"this_property": ["Our DFT code, r²SCAN single point with density of states, 2 runs (15 atoms, 100 k-points, 700-point k-mesh for the density of states): 22 to 29 s each on 16 vCPUs (Intel Xeon).", "Of these, the runs added for the analysis of the shells (methods run: r²SCAN) used 5.9 vCPU-minutes.", "Of these, the runs added for the analysis of the band edges (methods run: r²SCAN) used 7.7 vCPU-minutes.", "A calculation may also rest on runs that weren't added for it."]}}